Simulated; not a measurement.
{"formula": "Na3Cu2SbO6", "space_group": "C2/m", "property": "magnetic ground state among collinear orders", "method": {"name": "r²SCAN+U (U = 3 eV on Cu)", "program": "dft", "known_error": "It can choose the wrong order, or give one to a crystal that really has none, and on three antiferromagnets of divalent Cu in our tests, r²SCAN with a U made the strongest coupling 1.3 to 1.9 times the measured one. Its competing phases and elements may have used one too. Put on one zero, their energies agreed within 0.13 meV per atom in nine of ten, but about one magnetic run in fifty ended in another state."}, "notes": ["The moments are spins alone, and a site's is that within a sphere whose radius is about 0.4 of its atom's shortest bond.", "A label such as O1 counts that element's sites, in the structure's order.", "The values with spin–orbit coupling rest on a further run, with no atom moved and the spins started along c. All the others leave it out.", "In our tests on ten oxides and oxychlorides of divalent Cu, the gap in r²SCAN with a U missed measured ones by 0.4 eV on average, and was from 1.0 too narrow to 0.4 too wide."], "caution": "Some of these results are doubtful; see the notes after them.", "structure": {"cell": {"a": 5.698, "b": 8.854, "c": 5.815, "beta": 113.56}, "sites": [["Na", "2a", 0, 0, 0], ["Na", "4g", 0, 0.3271, 0], ["Cu", "4h", 0, 0.1665, 0.5], ["Sb", "2d", 0, 0.5, 0.5], ["O", "4i", 0.246, 0, 0.6757], ["O", "8j", 0.202, 0.3363, 0.7224]], "relaxed_in": "r²SCAN+U (U = 3 eV on Cu)", "starting_structure": "a calculated one from the Materials Project"}, "values": {"magnetic_order": "antiferromagnetic", "kind_of_order_is_decided_in_this_method": true, "net_moment_μB_per_formula_unit": 0.0, "site_moments_μB": {"Cu": [0.69, -0.69], "O1": [0.14, -0.14], "O2": [0.07, -0.07]}, "with_spin_orbit": {"sizes_of_spin_moments_μB": {"Cu": 0.69}}, "without_it_on_the_same_k_points": {"sizes_of_spin_moments_μB": {"Cu": 0.69}}, "list_of_orders": [{"order": "the ground state's order (spins opposed in none of the Cu–Cu pairs at 2.95 Å, half at 3.21 Å and none at 5.82 Å)", "energy_meV_per_magnetic_atom": -6.9}, {"order": "spins opposed in none of the Cu–Cu pairs at 2.95 Å, half at 3.21 Å and all at 5.82 Å", "energy_meV_per_magnetic_atom": -6.8}, {"order": "spins opposed in all of the Cu–Cu pairs at 2.95 Å, all at 3.21 Å and all at 5.82 Å", "energy_meV_per_magnetic_atom": -1.7}, {"order": "spins opposed in all of the Cu–Cu pairs at 2.95 Å, all at 3.21 Å and none at 5.82 Å", "energy_meV_per_magnetic_atom": -1.5}, {"order": "parallel spins", "energy_meV_per_magnetic_atom": 0}]}, "ground_state": {"method": "r²SCAN+U", "program": "dft", "energy_above_hull_meV_per_atom": 0}, "notes_on_the_results": {"notes": ["By their coarse meshes of k-points, the list's energies can be several meV off.", "Spins are parallel out to 2.95 Å, and opposed in half of the Cu–Cu pairs at 3.21 Å. The spins form (110) layers 1.5 to 3.0 Å apart, two up and two down.", "This is the lowest state found from 13 collinear starts. The list's distances and energies, per Cu, are from rougher runs with fewer k-points, on the structure relaxed from parallel spins. With the full k-points, and relaxed only where that promised a gain, this state lies 6.9 meV per Cu below parallel spins. Relaxing this order promised next to no gain, so its structure is the one to which the parallel start relaxed. The list leaves out further states, from −0.9 up.", "The electrons with a U may settle in several states, and this is the lowest that a search found in this cell."]}}